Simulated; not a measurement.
{"formula": "CsLuTe2", "space_group": "P6_3/mmc", "property": "refractive index and optical absorption", "method": {"name": "r²SCAN+rVV10 by independent particles, moved to HSE06's gap, without excitons, local fields, phonons or spin–orbit coupling", "program": "dft", "known_error": "In our tests on 54 crystals with direct gaps over 1.2 eV, it missed the refractive index measured below the gap by 3% on average, while Abbe numbers were about a quarter too high, and absorption near the edge was often only half the measured."}, "notes": ["If p, d or f levels of Te form a band edge, spin–orbit coupling mixes them, which can brighten a weak or forbidden transition, though not one that parity forbids.", "The onsets share the error of HSE06's gap. In our tests on 150 semiconductors to which it gave 1 to 4 eV, HSE06 missed the measured gap by 0.3 eV on average, and was up to about 1 eV too narrow in ionic ones.", "The remaining notes are on the crystal's structure and ground state.", "The gap in r²SCAN+rVV10 is typically 20 to 30% too narrow, by our tests.", "With spin–orbit coupling a gap in r²SCAN+rVV10 is usually too narrow, so it needn't be nearer the real one than the gap without."], "caution": "Some of these results are doubtful; see the notes after them.", "values": {"refractive_index_at_long_wavelengths": 2.48, "electronic_permittivity": 6.17, "refractive_index_at_589_nm": 2.73, "refractive_index_at_589_nm_by_polarisation": {"across c": 2.78, "along c": 2.63}, "birefringence_at_long_wavelengths": 0.088, "birefringence_at_589_nm": 0.155, "abbe_number": null, "onset_of_direct_absorption_at_1_per_μm_eV": 2.98, "onset_above_band_gap_eV": 1.01, "onset_of_direct_absorption_at_10_per_μm_eV": 3.07, "direct_absorption_at_589_nm_per_μm": 0, "efficiency_of_an_ideal_solar_cell_0.5_μm_thick_by_direct_absorption_percent": 3.2}, "structure": {"cell": {"a": 4.42, "c": 17.657}, "sites": [["Cs", "2c", "1/3", "2/3", 0.25], ["Lu", "2a", 0, 0, 0], ["Te", "4f", "1/3", "2/3", 0.5942]], "relaxed_in": "r²SCAN+rVV10", "starting_structure": "a calculated one from the Alexandria database"}, "ground_state": {"method": "r²SCAN+rVV10", "program": "dft", "energy_above_hull_meV_per_atom": 0, "magnetic_order": "none"}, "notes_on_the_results": {"notes": ["Every transition is moved up by 0.42 eV, which makes the least direct gap 2.68 eV, as in HSE06. The band gap in HSE06 is 1.98 eV, and without phonons nothing is absorbed between the two.", "The transition across r²SCAN+rVV10's least direct gap, at Γ, is weak: its Kane energy 2|p|²/m is 0.03 eV, as a mean over polarisations (0.04 across c and 0.00 along c). That is summed over the 4 transitions within about 0.03 eV of the lowest. The first transition at that point whose mean Kane energy is 1 eV or more lies 0.29 eV higher.", "Direct absorption that is under 1 per μm, but can still matter in a thick piece, begins at the least direct gap of 2.68 eV.", "The polarisations' onsets lie close together: their spread, from where one reaches 1 per μm to where all do, is 0.04 eV.", "Up to 10 eV, the mean ε₂, smoothed by 0.1 eV, has peaks of 10 at 3.4 eV, 8.8 at 5.7 eV and 9.7 at 6.6 eV.", "The mean index rises by 0.2719 from 656 to 486 nm, for an Abbe number of 6.4, which doesn't count, since the crystal absorbs at or near those wavelengths.", "Sunlight (AM1.5G) offers 15.1 mA/cm² above the band gap of 1.98 eV, of which a film 500 nm thick on a mirror, with no reflection at its front, absorbs 2.1 by direct transitions. With only the radiative loss of a perfect absorber with that gap, a film's efficiency would be 3.2%. With so indirect a gap a real film also absorbs with a phonon's help, as silicon does, and could be far more efficient.", "Spin–orbit coupling, which is left out, narrows the least direct gap by 0.34 eV, and may move the onsets by as much. A solar cell's efficiency could be far from this one."]}, "run_times": {"this_property": ["HSE06 single point with band energies (8 atoms, 50 k-points, bands at 2 k-points): 35 s on 16 vCPUs (Intel Xeon).", "r²SCAN+rVV10 single point with independent-particle optics (8 atoms, 98 k-points, 127 bands, k·p interpolation between the k-points): 52 s on 4 vCPUs (Intel Xeon).", "r²SCAN+rVV10 single point with independent-particle optics (8 atoms, 98 k-points, 1 k-point for the optics, 28 empty bands): 27 s on 4 vCPUs (Intel Xeon).", "Together these used 15 vCPU-minutes."]}}